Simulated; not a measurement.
{"formula": "SrGe2F11", "space_group": "Ima2", "property": "altermagnetism and spin splitting", "method": {"name": "r²SCAN", "program": "dft", "known_error": "Its classing of a given order agreed with a second analysis for all 137 antiferromagnets in our tests, and r²SCAN overstated the largest splitting by 40% in the one metal that we set against photoemission (Yang et al., arXiv:2405.12575)."}, "notes": ["These values belong to the calculated collinear order, which may well not be the real one, and another order would have others.", "The remaining notes are on the crystal's structure and ground state.", "Where the moments lie on non-metals, the gap in r²SCAN can be far narrower than a hybrid functional's.", "r²SCAN can choose the wrong magnetic order, or give one to a crystal that really has none."], "caution": "The crystal's structure or ground state is in some doubt; see the notes after the results.", "values": {"is_altermagnet": true, "largest_spin_moment_within_a_sphere_μB": 0.44, "wave_type": "d", "mean_splitting_in_the_top_1_eV_of_filled_states_eV": 0.003, "mean_splitting_in_the_bottom_1_eV_of_empty_states_eV": 0.0, "largest_splitting_in_those_filled_states_eV": 0.044, "is_clearly_below_other_sorts_of_order": false, "best_other_order_less_best_altermagnet_meV_per_magnetic_atom": 0.0}, "structure": {"cell": {"a": 10.688, "b": 9.776, "c": 8.714}, "sites": [["Sr", "4a", 0, 0, 0], ["Ge", "4b", 0.25, 0.2533, 0.2462], ["Ge", "4b", 0.25, 0.7654, 0.2873], ["F", "4b", 0.25, 0.1078, 0.3843], ["F", "4b", 0.25, 0.1014, 0.6071], ["F", "4b", 0.25, 0.6617, 0.9667], ["F", "8c", 0.1325, 0.1561, 0.8459], ["F", "8c", 0.1328, 0.1617, 0.1462], ["F", "8c", 0.1355, 0.6372, 0.3165], ["F", "8c", 0.1362, 0.6408, 0.6836]], "relaxed_in": "r²SCAN", "starting_structure": "a calculated one from the Alexandria database"}, "ground_state": {"method": "r²SCAN", "program": "dft", "energy_above_hull_meV_per_atom": 67, "magnetic_order": "antiferromagnetic"}, "notes_on_the_results": {"notes": ["In the calculated order, spins are parallel out to 1.94 Å, and opposed in all of the F1–F2 pairs at 3.73 Å and in all of the F1–F1 pairs at 5.17 Å. An element's sites are numbered as they come in the structure. The real crystal's pattern can be another.", "It is an altermagnet, of d-wave type. No translation or inversion takes one spin's atoms to the other's, but a twofold rotation does. So the two spins' bands are split, with a sign that changes across two surfaces through Γ. Of the orders that were searched, the best that isn't an altermagnet lies within 0.5 meV per magnetic atom of it, which is too close to rank. That compares the best order of each sort on the structure and k-points of the search's rougher runs, and so leaves out what each gains by relaxing. The two oppose about the same shares of the near pairs of spins, so a list of orders by those shares may show them as one. An order that alternates from cell to cell is no altermagnet. For each of the 4 distinct ways to double the cell, the one that is most like this order was also run, with no atom moved from this order's own relaxed structure. The lowest of those, which alternates across the (110) planes, lies within 0.5 meV per magnetic atom of it, which is too close to rank. The energy that is given for the best other order counts the lowest of the doubled cells too.", "The splittings leave out spin–orbit coupling, and are between each band and the same band of the other spin at its k-point. A mean splitting is over a mesh of 251 k-points that is skewed to keep off the planes where symmetry allows no splitting. The largest splitting found in the top 1 eV of the filled states is 0.044 eV, between −1.04 and −1.00 eV from the valence top, at a point near k = (0.13, 0.5, 0.5). Bands are paired in order of energy, which understates a splitting where they cross. Here k is in the reciprocal axes of the conventional cell.", "The remaining notes are on the crystal's structure and ground state.", "The crystal's relaxation moved far from the starting structure."]}, "run_times": {"this_property": ["r²SCAN single point with band energies (28 atoms, 96 k-points, bands at 125 k-points, spin-polarised): 1.9 min on 16 vCPUs (AMD EPYC).", "r²SCAN single point, 5 runs (spin-polarised): from 28 s (28 atoms, 4×4×4 k-mesh) to 79 s (56 atoms, 32 k-points) on 16 vCPUs (AMD EPYC), summing to 4.2 min.", "Together these used 98 vCPU-minutes."]}}